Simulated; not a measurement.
{"formula": "MgCo2Al", "space_group": "P4/mmm", "property": "orbital make-up of the electronic states", "method": {"name": "r²SCAN, with Löwdin's projections of the states", "program": "our DFT code", "known_error": "In our tests on 61 crystals, our DFT code and VASP agreed within 0.05 eV on a centre and 1 point on a share nine times in ten, but another choice of orbitals often changes a share by 10 to 60% of itself, and typically moves a centre by 0.1 eV, or by 0.3 for an early metal's d and 0.7 for a metal's p."}, "notes": ["Our DFT code projects the states on free atoms' orbitals, made orthogonal by Löwdin's method, and our own script averages over energy, so counts and shares are approximate.", "A shell's centre is the mean energy of the middle 80% of its filled states, over all its element's atoms, and its marks are the means around their 10% and 90% points. Its count includes its share of the bonds, so a formally empty shell has one too.", "Energies are from the Fermi level, and states are counted down to −12 eV, or −17 for Al 3p. A shell may have gaps between its marks, so its centre is a mean and needn't be a level. Weight in a distant band can pull a mark far out, and the centre too.", "Densities of states are of both spins, and are converged to about 5%, except beside narrow peaks and in dips. Those at the Fermi level are averaged over about 0.1 eV, so beside a steep edge they take in its tail.", "The rest of the states lies in shells that aren't named, such as most elements' outer s, or in no orbital, as between the atoms. Most metals' empty p shells aren't projected on, so their neighbours' counts and shares take in part of that weight.", "The remaining notes are on the crystal's structure and ground state.", "r²SCAN puts the magnetic metals Cr, Fe and Co too low in energy beside many of their compounds, so one that has been made can seem unstable, most of all where that element is among its competing phases.", "r²SCAN can give a metal moments that are too large, or that the real one lacks, and can choose the wrong order."], "values": {"filled_shells": {"Co 3d": {"electrons_per_atom": 8.0, "centre_eV": -1.58, "lower_mark_eV": -3.2, "upper_mark_eV": -0.4}, "Al 3p": {"electrons_per_atom": 2.6, "centre_eV": -3.58, "lower_mark_eV": -7.1, "upper_mark_eV": -0.8}}, "states_at_the_fermi_level_per_eV_per_atom": 0.45, "mean_states_per_eV_per_atom_in_ranges_from_the_fermi_level": {"−1.5 to 0 eV": 1.58, "−0.3 to 0 eV": 0.8, "0 to 0.3 eV": 0.4, "0 to 1.5 eV": 0.37}, "shares_at_the_fermi_level_percent": {"Co 3d": 71, "Al 3p": 12, "the rest": 17}, "states_at_the_fermi_level_per_eV_per_atom_of_its_element": {"Co 3d": 0.64, "Al 3p": 0.22}}, "structure": {"cell": {"a": 2.901, "c": 6.17}, "sites": [["Mg", "1a", 0, 0, 0], ["Co", "2h", 0.5, 0.5, 0.2737], ["Al", "1b", 0, 0, 0.5]], "relaxed_in": "r²SCAN", "starting_structure": "a guess, made by putting other elements into a known structure and scaling its cell"}, "ground_state": {"method": "r²SCAN", "program": "our DFT code", "energy_above_hull_meV_per_atom": 168, "magnetic_order": "antiferromagnetic"}, "notes_on_the_results": {"notes": ["Within 1.5 eV of the Fermi level the density of states, per eV and atom and averaged over about 0.1 eV, is highest (2.33) at −0.65 eV. It stays above half of that from −1.83 to −0.23 eV, which reaches beyond those 1.5 eV. Within 1.5 eV of the Fermi level it is lowest (0.20) at +0.70 eV."]}, "run_times": {"this_property": ["Our DFT code, r²SCAN single point with density of states (8 atoms, 486 k-points, 2,816-point k-mesh for the density of states, spin-polarised): 15 s on 16 vCPUs (AMD EPYC)."]}}